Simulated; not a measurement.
{"title": "SiH₃CH₃(g) → SiH₂CH₃* + H*, at the two atoms of one dimer (bare Ge and bare Ge) on Si(001)-2×1, with its top three layers of Ge", "sort": "dissociative adsorption", "process": "epitaxy on Si from the vapour, or its doping, pretreatment or contamination", "equation": "SiH₃CH₃(g) → SiH₂CH₃* + H*", "surface": "Si(001)-2×1, with its top three layers of Ge: rows of dimers, eight to a cell. It is clean. The site is the two atoms of one dimer (Ge and Ge), which are bare. In the equation, * marks a group on the surface.", "molecules": ["methylsilane"], "series": [{"series": "dissociative adsorption, as the top layers change (reaction: SiH₃CH₃(g) → SiH₂CH₃* + H*; crystal: Si; face: (001)-2×1; cover of the other sites: none; site: the two atoms of one dimer)", "what_changes": "the top layers", "here": "with its top three layers of Ge, at the two atoms of one dimer (bare Ge and bare Ge)"}, {"series": "dissociative adsorption, as the reaction changes (crystal: Si; face: (001)-2×1; cover of the other sites: none; top layers: with its top three layers of Ge; at the two atoms of one dimer (bare Ge and bare Ge))", "what_changes": "the reaction", "here": "SiH₃CH₃(g) → SiH₂CH₃* + H*"}], "method": {"slab": "The slab has 7 atomic layers, and was built at the bulk's r²SCAN+rVV10 lattice constants. Its lowest two layers are held, as is the underside's ending of H. The top's reconstruction and cover were chosen, and weren't tested against others. For this record DFT relaxed all but the 64 held atoms of the slab's 144 (Ge₄₈Si₆₄H₃₂), in a periodic cell of 15.37 by 15.37 Å at 90° (2.36 nm²) that is 27.5 Å high.", "dft": "Plane-wave PAW DFT in our DFT code, with a cutoff of 510 eV (around which the plane waves fade out), the single k-point (0.25, 0.25), Gaussian smearing of 0.02 eV and a dipole correction. Each gas is one molecule in a box, at the same cutoff. Structures were converged on r²SCAN+rVV10's own forces, to 0.03 eV/Å unless a doubt says otherwise, by our optimiser, in which a learned potential only chooses the next point. Each energy is then a single point with a search for lower electronic states, magnetic ones included. The values in HSE06-D3(BJ), rev-vdW-DF2 and RPBE are such single points on r²SCAN+rVV10's structures, and not those methods' own minima or saddles. RPBE has no dispersion term, so can put a state that dispersion binds, as it does a large adsorbed molecule, far too high.", "search": "Paths were searched with the potential PET-MAD (PET-MAD-S 1.6, learned from r²SCAN without spin), with D3(BJ) added. From 2 choices of reacting atoms it relaxed 223 poses with the bonds half made, tried to climb from 38 of them to saddles, and drove the bonds from 52 other starts, and found 13 paths, repeats included. Some of those tries were on this slab with its other bare atoms of group IV capped by H, since the potential can let them catch the fragments. A saddle from there was only a first guess on the bare slab. 2 of the lowest paths were then tried in DFT. The record gives one that runs downhill from the gas if there is one, and otherwise the lowest, preferring those without side reactions. Each saddle has a negative curvature in DFT, and was followed down on both sides. A lower path, or another reaction altogether, may exist. Any barrier between the gas and the path's start wasn't searched for in DFT.", "zero_point_terms": "They are harmonic, from the vibrations of 14 atoms at and around the reacting bonds, with all the others held. Each is for r²SCAN+rVV10's own states, and needn't suit a method whose value is between others.", "warnings": "The optimiser's points go through the program's interface for dynamics, which can warn of a trajectory's energy whenever the search jumps to an unrelated structure. A real change of electronic state at a given structure shows against its single point, and is then listed as a doubt."}, "known_errors": ["This sort of step missed our check against measurements. Against 3 measured activation energies of hydrides' and HCl's sticking on Si(001) and Ge(001), with zero-point terms added and the lowest of our mechanisms for each, r²SCAN+rVV10 was off by 0.33 eV on average (98% of their mean size), and too low in each. On the same structures the error was 0.26 eV (77%) in HSE06-D3(BJ), 0.21 eV (62%) in rev-vdW-DF2, 0.19 eV (57%) in RPBE. An apparent activation energy of sticking is only a rough measure of the saddle's energy from the gas.", "In 94 random steps of this kind, a second search with two to four times the tries found a path more than 0.1 eV lower, or one with no barrier, in 6, where barriers averaged 1.0 eV. Six slower ones hadn't ended, and neither search can find a mechanism that wasn't among its routes.", "On our structures, mostly of non-metals, VASP's single points repeated 133 of r²SCAN+rVV10's barriers to 0.008 eV on average (1% of their mean size), and 159 reaction energies to 0.012 eV (1%). A finer k-mesh moved such values by under 0.01 eV on average (under 1%), and by 0.17 eV at most.", "Energies are electronic ones, extrapolated to no smearing, with no zero-point, thermal or entropy terms and no spin–orbit coupling. They hold for this slab and coverage, and the slab's size wasn't varied for this case."], "reacting_bonds": {"site_and_mechanism": "SiH₂CH₃ goes to a surface Ge atom and H to the other", "bonds_to_form": ["Si145–Ge11", "H150–Ge12"], "bonds_to_break": ["Si145–H150"]}, "outcome": "One saddle was found on the path.", "values": [{"quantity": "barrier", "definition": "The energy of the saddle less that of the path's start.", "eV": {"r²SCAN+rVV10": 0.63, "HSE06-D3(BJ)": 0.65, "rev-vdW-DF2": 0.68, "RPBE": 0.77}, "agreement": "The slab's 3 methods with dispersion span 0.05 eV, or 8% of r²SCAN+rVV10's value.", "zero_point_term_to_add_eV": {"r²SCAN+rVV10": -0.05}}, {"quantity": "saddle's energy from the gas", "definition": "The energy of the saddle less that of the reactants apart. It's negative where the saddle lies below the gas's level.", "eV": {"r²SCAN+rVV10": 0.16, "HSE06-D3(BJ)": 0.07, "rev-vdW-DF2": 0.31, "RPBE": 0.85}, "agreement": "The slab's 3 methods with dispersion agree on the sign, and span 0.24 eV, or 150% of r²SCAN+rVV10's value. RPBE, without dispersion, has the same sign as r²SCAN+rVV10.", "zero_point_term_to_add_eV": {"r²SCAN+rVV10": -0.03}}, {"quantity": "reverse barrier", "definition": "The energy of the saddle less that of the path's end.", "eV": {"r²SCAN+rVV10": 1.76, "HSE06-D3(BJ)": 1.77, "rev-vdW-DF2": 1.53, "RPBE": 1.58}, "agreement": "The slab's 3 methods with dispersion span 0.24 eV, or 14% of r²SCAN+rVV10's value.", "zero_point_term_to_add_eV": {"r²SCAN+rVV10": -0.05}}, {"quantity": "largest rise", "definition": "Each method's own largest rise from one state to a later one, between the reactants and the products, among the states that it calculated. In r²SCAN+rVV10 it's from the path's start to the saddle.", "eV": {"r²SCAN+rVV10": 0.63, "HSE06-D3(BJ)": 0.65, "rev-vdW-DF2": 0.68, "RPBE": 0.85}, "agreement": "The slab's 3 methods with dispersion span 0.05 eV, or 8% of r²SCAN+rVV10's value.", "zero_point_term_to_add_eV": {"r²SCAN+rVV10": -0.05}}, {"quantity": "adsorption energy", "definition": "The energy of the path's start less that of the reactants apart. It's negative where the gas binds, before it reacts. Only places near the reacting sites were searched.", "eV": {"r²SCAN+rVV10": -0.48, "HSE06-D3(BJ)": -0.58, "rev-vdW-DF2": -0.38, "RPBE": 0.08}, "agreement": "The slab's 3 methods with dispersion agree on the sign, and span 0.20 eV, or 42% of r²SCAN+rVV10's value. RPBE, without dispersion, has the opposite sign to r²SCAN+rVV10.", "zero_point_term_to_add_eV": {"r²SCAN+rVV10": 0.02}}, {"quantity": "reaction energy", "definition": "The energy of the path's end less that of the reactants apart. It's negative where the step releases energy. The product is the minimum in which this path ends, and may not be the lowest.", "eV": {"r²SCAN+rVV10": -1.61, "HSE06-D3(BJ)": -1.7, "rev-vdW-DF2": -1.22, "RPBE": -0.73}, "agreement": "The slab's 3 methods with dispersion agree on the sign, and span 0.48 eV, or 30% of r²SCAN+rVV10's value. RPBE, without dispersion, has the same sign as r²SCAN+rVV10.", "zero_point_term_to_add_eV": {"r²SCAN+rVV10": 0.02}}], "rate_constants": {"about": "log₁₀ of rates in s⁻¹ over one saddle at one site, by harmonic transition-state theory. Each takes its method's energies, and r²SCAN+rVV10's quantum vibrations of the atoms that the zero-point terms cover, with those under 50 cm⁻¹ raised to that. The spread is that of the methods with dispersion. It isn't the whole error, since tunnelling, other paths, anharmonic motion and the other atoms' entropy are left out. None is given where a barrier is too low for the theory, or from a molecule that the method binds by under 3kT. They haven't been checked against measurements, and aren't rates of growth or etching.", "tables": [{"of": "From the gas over the saddle. It's for a free site and an ideal gas at 1 Torr, and holds while adsorbed molecules mostly desorb again. None is given where they would mostly fill the site.", "rates": [{"celsius": 400, "log10_per_second": {"r²SCAN+rVV10": 1.0, "HSE06-D3(BJ)": 1.7, "rev-vdW-DF2": -0.1, "RPBE": -4.2}, "spread_in_decades": 1.8}, {"celsius": 600, "log10_per_second": {"r²SCAN+rVV10": 1.4, "HSE06-D3(BJ)": 2.0, "rev-vdW-DF2": 0.6, "RPBE": -2.6}, "spread_in_decades": 1.4}, {"celsius": 800, "log10_per_second": {"r²SCAN+rVV10": 1.7, "HSE06-D3(BJ)": 2.2, "rev-vdW-DF2": 1.0, "RPBE": -1.5}, "spread_in_decades": 1.2}, {"celsius": 1000, "log10_per_second": {"r²SCAN+rVV10": 2.0, "HSE06-D3(BJ)": 2.3, "rev-vdW-DF2": 1.4, "RPBE": -0.8}, "spread_in_decades": 0.9}]}, {"of": "From the path's start over the saddle. The molecule can desorb instead, so this doesn't rank gases by how readily they react.", "rates": [{"celsius": 400, "log10_per_second": {"r²SCAN+rVV10": 8.1, "HSE06-D3(BJ)": 7.9, "rev-vdW-DF2": 7.7, "RPBE": null}, "spread_in_decades": 0.4}, {"celsius": 600, "log10_per_second": {"r²SCAN+rVV10": 9.1, "HSE06-D3(BJ)": 9.0, "rev-vdW-DF2": 8.8, "RPBE": null}, "spread_in_decades": 0.3}, {"celsius": 800, "log10_per_second": {"r²SCAN+rVV10": 9.8, "HSE06-D3(BJ)": 9.7, "rev-vdW-DF2": 9.5, "RPBE": null}, "spread_in_decades": 0.3}, {"celsius": 1000, "log10_per_second": {"r²SCAN+rVV10": 10.2, "HSE06-D3(BJ)": 10.2, "rev-vdW-DF2": 10.0, "RPBE": null}, "spread_in_decades": 0.2}]}, {"of": "Backwards from the path's end over the saddle.", "rates": [{"celsius": 400, "log10_per_second": {"r²SCAN+rVV10": 0.4, "HSE06-D3(BJ)": 0.3, "rev-vdW-DF2": 2.1, "RPBE": 1.8}, "spread_in_decades": 1.8}, {"celsius": 600, "log10_per_second": {"r²SCAN+rVV10": 3.4, "HSE06-D3(BJ)": 3.3, "rev-vdW-DF2": 4.7, "RPBE": 4.5}, "spread_in_decades": 1.4}, {"celsius": 800, "log10_per_second": {"r²SCAN+rVV10": 5.2, "HSE06-D3(BJ)": 5.2, "rev-vdW-DF2": 6.4, "RPBE": 6.1}, "spread_in_decades": 1.2}, {"celsius": 1000, "log10_per_second": {"r²SCAN+rVV10": 6.5, "HSE06-D3(BJ)": 6.5, "rev-vdW-DF2": 7.5, "RPBE": 7.3}, "spread_in_decades": 1.0}]}]}, "states": {"about": "All of these are r²SCAN+rVV10's, unless a key names another method. An atom's number is its place in the cell, and a bonded neighbour is any atom within about 1.3 times the sum of the covalent radii, which at a saddle can be a mere contact. Energies count from the surface before the step, with any arriving gas far away. An imaginary wavenumber is from DFT's curvature along a direction that the optimiser's model gave, so its size is a lower limit. Stiff vibrations are the harmonic ones above 1300 cm⁻¹, of the atoms around the reacting bonds alone. Bader's charges are left out where their basins were doubtful, and on a slab with covalent bonds between like atoms, where their signs can mislead. Löwdin's are on another scale, and are too positive by the electrons that their orbitals miss, as their mean shows. A slab's gap and edges are those of the whole thin slab at its k-points, surface states and underside included, so they aren't the material's own. Those points omit Γ, so they can overstate even the slab's gap, and serve only to compare states. Where a molecule has no bound empty level, its LUMO is a state of its box. The dipole is the whole cell's, and is positive where its positive end is on top.", "in_order": [{"state": "the surface before the step", "is": "a minimum", "bonded_neighbours_Å": {"Ge11": "Ge23 2.49, Ge27 2.49, Ge12 2.51", "Ge12": "Ge24 2.40, Ge28 2.40, Ge11 2.51"}, "loewdin_charges_e": {"Ge11": -0.09, "Ge12": 0.22, "mean of all atoms": 0.04}, "gap_eV": {"r²SCAN+rVV10": 0.83, "HSE06-D3(BJ)": 1.22}, "band_edges_from_the_vacuum_eV": {"r²SCAN+rVV10": {"highest_filled": -5.01, "lowest_empty": -4.18}, "HSE06-D3(BJ)": {"highest_filled": -5.13, "lowest_empty": -3.91}}, "dipole_e_Å": -0.07}, {"state": "the arriving gas", "is": "a molecule of SiCH₆", "lengths_Å": {"Si145–H150": 1.48}, "stiff_vibrations_per_cm": [1457, 1458, 2216, 2217, 2221, 3039, 3117, 3118], "bonded_neighbours_Å": {"Si145": "H152 1.48, H151 1.48, H150 1.48, C146 1.87", "H150": "Si145 1.48"}, "loewdin_charges_e": {"Si145": 0.74, "H150": -0.1, "mean of all atoms": 0.04}, "homo_lumo_gap_eV": {"r²SCAN+rVV10": 8.06, "HSE06-D3(BJ)": 8.33}}, {"state": "the path's start", "is": "a minimum", "energy_eV": -0.48, "lengths_Å": {"Si145–Ge11": 3.93, "H150–Ge12": 1.92, "Si145–H150": 1.54}, "stiff_vibrations_per_cm": [1442, 1448, 1884, 2228, 2251, 3026, 3106, 3120], "bonded_neighbours_Å": {"Ge11": "Ge23 2.49, Ge27 2.49, Ge12 2.55", "Ge12": "H150 1.92, Ge28 2.42, Ge24 2.42, Ge11 2.55", "Si145": "H152 1.48, H151 1.48, H150 1.54, C146 1.85", "H150": "Si145 1.54, Ge12 1.92"}, "loewdin_charges_e": {"Ge11": -0.14, "Ge12": 0.19, "Si145": 0.82, "H150": -0.1, "mean of all atoms": 0.04}, "gap_eV": {"r²SCAN+rVV10": 0.84, "HSE06-D3(BJ)": 1.23}, "dipole_e_Å": 0.35}, {"state": "the saddle", "is": "a saddle", "energy_eV": 0.16, "lengths_Å": {"Si145–Ge11": 2.96, "H150–Ge12": 1.59, "Si145–H150": 2.1}, "angles_deg": {"H150–Si145–Ge11": 94, "Si145–H150–Ge12": 86}, "imaginary_wavenumber_per_cm": 188, "stiff_vibrations_per_cm": [1443, 1451, 1833, 2171, 2192, 3032, 3113, 3123], "bonded_neighbours_Å": {"Ge11": "Ge27 2.49, Ge23 2.50, Ge12 2.75, Si145 2.96", "Ge12": "H150 1.59, Ge24 2.42, Ge28 2.46, Ge11 2.75, Si145 2.55", "Si145": "H151 1.49, H152 1.49, C146 1.87, Ge12 2.55, Ge11 2.96", "H150": "Ge12 1.59"}, "loewdin_charges_e": {"Ge11": -0.05, "Ge12": -0.01, "Si145": 0.76, "H150": 0.01, "mean of all atoms": 0.04}, "gap_eV": {"r²SCAN+rVV10": 0.86, "HSE06-D3(BJ)": 1.25}, "dipole_e_Å": 0.22}, {"state": "the path's end", "is": "a minimum", "energy_eV": -1.61, "lengths_Å": {"Si145–Ge11": 2.37, "H150–Ge12": 1.54, "Si145–H150": 4.3}, "stiff_vibrations_per_cm": [1446, 1448, 2046, 2167, 2200, 3022, 3098, 3111], "bonded_neighbours_Å": {"Ge11": "Si145 2.37, Ge23 2.42, Ge27 2.42, Ge12 2.49", "Ge12": "H150 1.54, Ge28 2.42, Ge24 2.42, Ge11 2.49", "Si145": "H151 1.49, H152 1.49, C146 1.87, Ge11 2.37", "H150": "Ge12 1.54"}, "loewdin_charges_e": {"Ge11": -0.02, "Ge12": 0.09, "Si145": 0.65, "H150": -0.02, "mean of all atoms": 0.04}, "gap_eV": {"r²SCAN+rVV10": 0.86, "HSE06-D3(BJ)": 1.24}, "dipole_e_Å": 0.09}]}, "structures": {"about": "Positions in Å of the reacting groups and the atoms that hold them, with the vacuum along +z. The slab is periodic in its plane, so two bonded atoms may be printed a cell apart. The minima and saddles are r²SCAN+rVV10's.", "the path's start": "Ge11 8.19 7.68 15.64; Ge12 10.62 7.69 14.88; Ge23 7.76 5.91 13.95; Ge24 11.46 5.63 13.94; Ge27 7.76 9.46 13.95; Ge28 11.45 9.75 13.93; Si145 11.33 7.53 17.99; C146 10.45 9.00 18.70; H147 10.30 8.85 19.77; H148 11.02 9.91 18.56; H149 9.47 9.13 18.23; H150 11.64 7.79 16.51; H151 12.69 7.33 18.57; H152 10.55 6.28 18.03", "the saddle": "Ge11 8.19 7.76 15.62; Ge12 10.89 7.65 15.06; Ge23 7.81 5.93 13.96; Ge24 11.48 5.60 13.93; Ge27 7.78 9.52 13.90; Ge28 11.39 9.77 13.91; Si145 10.37 7.03 17.48; C146 10.07 8.57 18.50; H147 10.85 8.66 19.26; H148 10.09 9.47 17.89; H149 9.10 8.51 18.98; H150 11.87 7.91 16.29; H151 11.60 6.32 17.91; H152 9.28 6.02 17.56", "the path's end": "Ge11 8.41 7.69 15.24; Ge12 10.90 7.69 15.18; Ge23 7.76 5.80 13.89; Ge24 11.44 5.67 13.96; Ge27 7.77 9.57 13.86; Ge28 11.44 9.71 13.96; Si145 7.18 7.87 17.26; C146 7.29 9.62 17.93; H147 6.75 9.72 18.87; H148 8.33 9.90 18.11; H149 6.86 10.33 17.21; H150 11.43 7.69 16.62; H151 7.67 6.88 18.26; H152 5.77 7.54 16.93"}, "run_times": ["relaxations with the learned potential PET-MAD and D3(BJ) (144 atoms): 39 s on 8 vCPUs (AMD EPYC).", "r²SCAN+rVV10 relaxation in our DFT code, with the learned potential PET-MAD choosing the steps, 5 runs (144 to 152 atoms): 80 to 517 s each on 16 vCPUs (AMD EPYC, Intel Xeon).", "r²SCAN+rVV10 single point in our DFT code, with a search for lower electronic states, 8 runs (144 to 152 atoms): 141 to 336 s each on 16 vCPUs (AMD EPYC, AMD EPYC 9R45, Intel Xeon, Intel Xeon 6975P-C).", "search for the step's paths with the learned potential PET-MAD and D3(BJ), 2 runs (152 to 166 atoms): 3,922 to 5,652 s each on 16 vCPUs (AMD EPYC, Intel Xeon).", "r²SCAN+rVV10 relaxation of a molecule in our DFT code, with the learned potential PET-MAD choosing the steps (8 atoms): 19 s on 8 vCPUs (AMD EPYC).", "r²SCAN+rVV10 single point of a molecule in our DFT code, with a search for lower electronic states (8 atoms): 18 s on 8 vCPUs (AMD EPYC).", "r²SCAN+rVV10 search for saddles and their ends in our DFT code, with the learned potential PET-MAD choosing the steps (152 atoms): 2,694 s on 16 vCPUs (Intel Xeon).", "rev-vdW-DF2 single point of a molecule in our DFT code, with a search for lower electronic states (8 atoms): 14 s on 8 vCPUs (AMD EPYC).", "RPBE single point of a molecule in our DFT code, with a search for lower electronic states (8 atoms): 9 s on 8 vCPUs (AMD EPYC).", "HSE06-D3(BJ) single point of a molecule in our DFT code, with a search for lower electronic states (8 atoms): 14 s on 8 vCPUs (AMD EPYC).", "rev-vdW-DF2 single point in our DFT code, with a search for lower electronic states (144 atoms): 107 s on 16 vCPUs (AMD EPYC).", "RPBE single point in our DFT code, with a search for lower electronic states (144 atoms): 121 s on 16 vCPUs (Intel Xeon).", "HSE06-D3(BJ) single point in our DFT code, with a search for lower electronic states (144 atoms): 1,193 s on 16 vCPUs (Intel Xeon).", "rev-vdW-DF2 single points on 3 structures in our DFT code, with a search for lower electronic states (152 atoms): 542 s on 16 vCPUs (Intel Xeon 6975P-C).", "RPBE single points on 3 structures in our DFT code, with a search for lower electronic states (152 atoms): 292 s on 16 vCPUs (AMD EPYC).", "HSE06-D3(BJ) single points on 3 structures in our DFT code, with a search for lower electronic states (152 atoms): 90 s on one H100.", "r²SCAN+rVV10 force constants by finite differences in our DFT code, 4 runs (144 to 152 atoms): 1,115 to 4,764 s each on 16 vCPUs (Intel Xeon, Intel Xeon 6975P-C).", "r²SCAN+rVV10 force constants by finite differences in our DFT code (8 atoms): 98 s on 8 vCPUs (AMD EPYC)."]}